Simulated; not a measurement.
{"formula": "RbGeI2Br", "space_group": "Cm", "property": "band gap", "method": {"name": "HSE06, without phonons or spin–orbit coupling, but for the values that name the coupling", "program": "dft", "known_error": "In our tests on 31 oxides and halides of Zn, Cd, Ga, In, Ge, Sn or Sb, HSE06's gap was nearly always narrower than the measured one, by 0.55 eV on average."}, "notes": ["The change that spin–orbit coupling makes to the gap is from HSE06 made self-consistent with it.", "If this is a halide perovskite, its gap with the coupling is far too narrow: in our tests by 0.5 eV with germanium, and in static cubic cells by 1.1 to 2.1 with tin and 1.5 with lead.", "Coordinates of k are in the reciprocal axes of the conventional cell."], "caution": "The crystal's structure or ground state is in some doubt; see the notes after the results.", "structure": {"cell": {"a": 8.396, "b": 8.285, "c": 5.557, "beta": 91.72}, "sites": [["Rb", "2a", 0, 0, 0], ["Ge", "2a", 0.514, 0, 0.4628], ["I", "4b", 0.2396, 0.2512, 0.5065], ["Br", "2a", 0.4918, 0, 0.0143]], "relaxed_in": "r²SCAN+rVV10", "starting_structure": "a calculated one, made by putting other elements into a structure from the Materials Project or the Crystallography Open Database and relaxing it with the learned potential PET-OMat"}, "values": {"band_gap_eV": 0.96, "gap_type": "direct", "valence_top_at": "zone-boundary point k = (1, 0, −0.5)", "conduction_bottom_at": "zone-boundary point k = (1, 0, −0.5)", "least_direct_gap_eV": 0.96, "band_gap_with_spin_orbit_eV": 0.87, "least_direct_gap_with_spin_orbit_eV": 0.87}, "ground_state": {"method": "r²SCAN+rVV10", "program": "dft", "energy_above_hull_meV_per_atom": 31, "band_gap_eV": 0.69, "band_gap_with_spin_orbit_eV": 0.6, "magnetic_order": "none"}, "notes_on_the_results": {"notes": ["The remaining notes are on the crystal's structure and ground state.", "The crystal's relaxation moved far from the starting structure."]}, "run_times": {"this_property": ["HSE06 single point with band energies (5 atoms, 80 k-points, bands at 2 k-points): 27 s on 16 vCPUs (Intel Xeon).", "HSE06 single point (5 atoms, 16 k-points): 5 s on 16 vCPUs (Intel Xeon).", "HSE06+SOC single point (5 atoms, 16 k-points): 46 s on 16 vCPUs (Intel Xeon).", "Together these used 21 vCPU-minutes."]}}